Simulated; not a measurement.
{"reaction": "GeMe3(SMe) → GeMe3 + SMe", "what": "Loss of SMe from (methanethiolato)trimethylgermane as a radical, in the gas", "ligands": {"Me": "methyl", "SMe": "methanethiolato"}, "about": "Each species is calculated as one uncharged molecule in vacuum, in its lowest form found, whatever its form in a real solid, liquid or vapour. Molecules are chosen to fill series, and some have never been made.", "series": ["Loss of SMe from MMe3(SMe) as a radical, in the gas", "Loss of X from GeMe3X as a radical, in the gas", "Loss of SMe from Ge(SMe)Z3 as a radical, in the gas"], "method": {"program": "The DFT code, in Gaussian basis sets, with all electrons and scalar relativity (X2C).", "structures": "Shapes, conformers and spins were searched with the learned potential OrbMol-v2. The lowest few of each spin were then relaxed in PBE0-D3(BJ), which also gave the harmonic vibrations. That used x2c-TZVPPall on C and H, and the energies' basis on other atoms.", "energies": "Single points on those structures, each with a search for lower electronic states, in x2c-TZVPPall (quadruple zeta from K on) with added diffuse functions, and with no counterpoise correction. Open shells are unrestricted, and so is a singlet where that lowers it. Each species has the spin that is lowest in ωB97M-V, which is the main method. ωB97M(2) is a double hybrid.", "CCSD(T)": "On restricted Hartree–Fock orbitals, in x2c-TZVPPall, plus MP2's change on going to x2c-QZVPPall with added diffuse functions. Hf to Hg instead have cc-pwCVTZ-PP and cc-pwCVQZ-PP, with core potentials. The valence is correlated, with any shells just under it, and the rest is frozen. It isn't extrapolated to a complete basis.", "thermal_terms": "An ideal gas at 1 bar, of rigid rotors with PBE0-D3(BJ)'s unscaled harmonic vibrations. The entropy of modes under about 100 cm⁻¹ is damped by Grimme's formula. Only one conformer counts, so entropies and free energies of floppy molecules are rough. All the methods share these terms, and the spin–orbit shift.", "charges_and_bond_orders": "Intrinsic charges and spin populations come from the DFT code's own form of intrinsic atomic orbitals, and bond orders are Wiberg–Mayer indices in similar orbitals.", "spin_orbit_coupling": "Only degenerate radicals' first-order lowering is counted, from their PBE0 orbitals, or for a free atom from the DFT code's built-in PBE atom."}, "check_against_measurements": "This reaction counts as unchecked, as the check had too few cases like it. On 36 measured main-group bond enthalpies (nearly all to H, halogens or alkyls, and none of them to Ga or In), ωB97M-V is off by a mean of 10 kJ/mol (3.1%), and passes the marks that were set beforehand.", "check_of_the_search": "Of 139 random reactions that were searched again, with 2.5 times the effort and other random starts, 0 of 263 species and 2 of 32 saddles came out over 4 kJ/mol lower. The largest fall in a barrier was 41 kJ/mol (13%). The reaction enthalpies moved by a mean of 0.1 kJ/mol (0.04%). That leaves out 1 whose repeat hadn't ended.", "products_less_reactants": {"enthalpy_at_298_K_kJ_per_mol": {"ωB97M-V": 325.9, "PBE0-D3(BJ)": 321.7, "r²SCAN-D4": 313.6, "ωB97M(2)": 333.1, "CCSD(T)": 330.5}, "agreement": "The 5 values agree on its sign. They span 20 kJ/mol, or 6% of ωB97M-V's.", "its_parts_kJ_per_mol": {"ωB97M-V electronic energy": 339.5, "spin–orbit shift": -2.2, "PBE0-D3(BJ) zero-point energy": -12.9, "heating to 298 K": 1.6}, "PBE0-D3(BJ)_entropy_at_298_K_J_per_mol_K": 163, "ωB97M-V_Gibbs_energy_at_1_bar_kJ_per_mol": {"298 K": 277, "500 K": 243, "700 K": 209}, "D3(BJ)_dispersion's_part_of_PBE0's_value_kJ_per_mol": 13.6}, "the_broken_bond_in_PBE0-D3(BJ)": {"ligand": "SMe", "distances_Å": {"Ge–S": 2.23}, "bond_order": 0.92, "relaxed_force_constant_N_per_m": 204, "ligand's_intrinsic_charge_e": -0.23, "ligand's_Bader_charge_e": -0.46, "electronic_energy_to_part_the_unrelaxed_fragments_kJ_per_mol": 336, "their_relaxation_afterwards_kJ_per_mol": {"the rest": -1, "the ligand": -1}}, "ceilings_on_the_rate": {"method": "A rough ceiling, as no path was searched: the equilibrium constant, times the rate at which the two products would rejoin if every collision of hard spheres 5 Å across did so, and at most kT/h. A barrier to rejoining, a change of spin or the need to line up makes the real rate lower, perhaps by powers of ten. It's the forward rate alone, in the high-pressure limit, so a small molecule at a reactor's pressure can be far slower, and a surface far faster. The rates aren't checked against measurements, and an error of 10 kJ/mol changes one 8-fold at 300 °C. The methods share their entropies, whose error can be tenfold too, and isn't in the spread.", "200 °C": {"log10_of_the_rate_per_s": {"ωB97M-V": -17.5, "PBE0-D3(BJ)": -17.1, "r²SCAN-D4": -16.2, "ωB97M(2)": -18.3, "CCSD(T)": -18.0}, "spread_across_methods_in_powers_of_ten": 2.2, "in_ωB97M-V": {"set_by": "the products' parting", "ΔH_kJ_per_mol": 325, "log10_of_the_prefactor_of_exp(−ΔH/RT)_per_s": 18.3}}, "300 °C": {"log10_of_the_rate_per_s": {"ωB97M-V": -11.2, "PBE0-D3(BJ)": -10.9, "r²SCAN-D4": -10.1, "ωB97M(2)": -11.9, "CCSD(T)": -11.7}, "spread_across_methods_in_powers_of_ten": 1.8, "in_ωB97M-V": {"set_by": "the products' parting", "ΔH_kJ_per_mol": 324, "log10_of_the_prefactor_of_exp(−ΔH/RT)_per_s": 18.3}}, "400 °C": {"log10_of_the_rate_per_s": {"ωB97M-V": -6.8, "PBE0-D3(BJ)": -6.5, "r²SCAN-D4": -5.9, "ωB97M(2)": -7.4, "CCSD(T)": -7.2}, "spread_across_methods_in_powers_of_ten": 1.5, "in_ωB97M-V": {"set_by": "the products' parting", "ΔH_kJ_per_mol": 323, "log10_of_the_prefactor_of_exp(−ΔH/RT)_per_s": 18.2}}}, "species": [{"species": "GeMe3(SMe)", "name": "(methanethiolato)trimethylgermane", "formula": "C4H12GeS", "spin": "singlet", "starts_relaxed": {"by the learned potential": 24, "by DFT, until clearly higher": 1}, "in_PBE0-D3(BJ)": {"bonds_to_the_centre": [{"ligand": "Me", "count": 3, "distances_Å": {"Ge–C": 1.944}, "bond_order": 0.92, "relaxed_force_constant_N_per_m": 263, "ligand's_intrinsic_charge_e": -0.23}, {"ligand": "SMe", "count": 1, "distances_Å": {"Ge–S": 2.23}, "bond_order": 0.92, "relaxed_force_constant_N_per_m": 204, "ligand's_intrinsic_charge_e": -0.23}], "angles_degrees": {"C–Ge–C": [110, 111], "C–Ge–S": [105, 109]}, "centre's_charge_e": {"intrinsic": 0.95, "Bader": 1.58}, "dipole_moment_D": 1.94, "highest_filled_level_eV": -6.36, "orbital_gap_eV": 6.03, "zero_point_energy_kJ_per_mol": 391.4, "entropy_at_298_K_J_per_mol_K": 436, "strongest_harmonic_infrared_bands_[cm⁻¹,km/mol]": [[394, 32], [842, 163], [1257, 34], [3058, 51], [3146, 30]], "atoms_Å": "Ge 0.000 0.000 0.000; C -0.397 -0.065 1.902; H 0.525 -0.194 2.471; H -0.877 0.861 2.219; H -1.063 -0.899 2.119; C 1.140 1.519 -0.436; H 0.668 2.446 -0.112; H 2.104 1.417 0.066; H 1.318 1.573 -1.510; C 0.822 -1.658 -0.612; H 1.776 -1.807 -0.104; H 1.006 -1.625 -1.686; H 0.167 -2.501 -0.394; C -1.466 0.283 -2.733; S -1.981 0.251 -0.994; H -0.975 -0.646 -3.020; H -2.370 0.396 -3.330; H -0.808 1.127 -2.938"}}, {"species": "GeMe3", "name": "trimethylgermanium", "formula": "C3H9Ge", "spin": "doublet", "⟨S²⟩_in_ωB97M-V": 0.751, "starts_relaxed": {"by the learned potential": 16, "by DFT, until clearly higher": 1}, "in_PBE0-D3(BJ)": {"bonds_to_the_centre": [{"ligand": "Me", "count": 3, "distances_Å": {"Ge–C": 1.962}, "bond_order": 0.94, "relaxed_force_constant_N_per_m": 238, "ligand's_intrinsic_charge_e": -0.24}], "angles_degrees": {"C–Ge–C": [110]}, "centre's_charge_e": {"intrinsic": 0.71, "Bader": 1.12}, "centre's_intrinsic_spin_population": 0.85, "dipole_moment_D": 0.63, "highest_filled_level_eV": -5.24, "orbital_gap_eV": 3.33, "zero_point_energy_kJ_per_mol": 285.1, "entropy_at_298_K_J_per_mol_K": 354, "strongest_harmonic_infrared_bands_[cm⁻¹,km/mol]": [[592, 64], [840, 120], [3043, 33], [3132, 24], [3158, 20]], "atoms_Å": "Ge 0.000 0.000 0.000; C 1.305 0.403 -1.408; H 0.815 0.469 -2.379; H 1.784 1.363 -1.193; H 2.074 -0.368 -1.454; C -1.364 1.409 0.058; H -0.885 2.368 0.274; H -2.096 1.201 0.838; H -1.881 1.484 -0.898; C 0.912 -0.106 1.733; H 1.391 0.853 1.950; H 1.676 -0.882 1.718; H 0.201 -0.328 2.529"}}, {"species": "SMe", "name": "methanethiyl radical", "formula": "CH3S", "smiles": "C[S]", "spin": "doublet", "⟨S²⟩_in_ωB97M-V": 0.753}], "run_times": ["search over shapes, conformers and spins, with the learned potential OrbMol-v2, 3 runs (5 to 18 atoms): 11 to 136 s each on 4 vCPUs (AMD EPYC, Intel Xeon).", "PBE0-D3(BJ) relaxations and vibrations, in the DFT code (18 atoms): 90 s on 8 vCPUs (AMD EPYC).", "single points in four functionals, with PBE0's charges and bond orders, in the DFT code (18 atoms): 104 s on 8 vCPUs (AMD EPYC).", "PBE0-D3(BJ) relaxations and vibrations, in the DFT code, 2 runs (5 to 13 atoms): 32 to 67 s each on 4 vCPUs (AMD EPYC).", "single points in four functionals, with PBE0's charges and bond orders, in the DFT code, 2 runs (5 to 13 atoms): 24 to 63 s each on 4 vCPUs (AMD EPYC).", "CCSD(T) in a triple-zeta basis, and MP2 in a quadruple-zeta one, in the DFT code, 2 runs (13 to 18 atoms): 96 to 257 s each on 16 vCPUs (AMD EPYC).", "CCSD(T) in a triple-zeta basis, and MP2 in a quadruple-zeta one, in the DFT code (5 atoms): 15 s on 4 vCPUs (AMD EPYC).", "PBE0-D3(BJ) single points of the two unrelaxed fragments, in the DFT code (13 atoms): 10 s on 4 vCPUs (AMD EPYC)."]}